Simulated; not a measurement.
{"material": "amorphous Si₄₆H₂₇C₁₄N₁₃ at 2.032 g/cm³", "nominal_atomic_percent": {"C": 14.0, "H": 27.0, "N": 13.0, "Si": 46.0}, "how_its_cells_were_made": "Learned potentials (NEPs) cooled 6 melts of about 123 atoms (starting temperature 3200 to 3600 K) at 7 to 7.9 K/ps, at the stated density. Of several coolings of each, the amorphous one of lowest energy was annealed by the learned potential PET-MAD. The amorphous ones were 2 from NEP89 and 4 from the NEP fitted to PBEsol. VASP, in r²SCAN+rVV10 without spin, then relaxed each glass's atoms at 0 K. Springs hindered gas molecules from forming while it was hot. The density is an input. So fast a quench leaves far more dangling bonds than a real film has, and the composition may really crystallise or unmix.", "remarks": ["Some of these results are doubtful; see the notes after them."], "cell": "Number 2 of 6. One cell's values scatter about the glass's.", "atoms_in_the_cell": {"C": 17, "H": 32, "N": 16, "Si": 56}, "structure": {"method": "A learned potential's quench, last relaxed in r²SCAN+rVV10 by our DFT code.", "cubic_cell_side_angstrom": 11.844, "positions_angstrom": {"C": [[9.29, 5.12, 6.07], [11.71, 2.16, 9.54], [8.33, 7.96, 5.73], [7.32, 9.02, 8.37], [9.73, 10.5, 1.15], [2.55, 8.16, 4.81], [6.33, 6.27, 7.37], [10.45, 9.45, 7.4], [1.96, 7.76, 7.93], [8.8, 11.64, 8.91], [11.24, 7.45, 4.74], [11.53, 6.25, 7.69], [11.0, 0.5, 6.9], [2.48, 9.95, 10.06], [2.71, 1.02, 5.24], [10.04, 10.29, 4.37], [8.14, 11.11, 6.24]], "H": [[6.73, 3.5, 5.51], [8.72, 0.86, 4.05], [5.6, 7.5, 0.05], [4.94, 0.21, 3.94], [2.98, 0.46, 2.52], [7.37, 10.76, 3.57], [7.7, 7.43, 10.72], [1.91, 5.17, 9.02], [10.67, 5.93, 10.29], [3.64, 5.07, 10.93], [11.81, 3.21, 2.93], [11.35, 6.19, 2.08], [2.72, 5.15, 1.72], [2.45, 7.23, 10.6], [9.94, 7.79, 0.46], [4.35, 11.53, 8.78], [0.73, 0.78, 3.28], [4.7, 2.62, 4.4], [7.35, 1.55, 10.15], [2.24, 2.69, 3.06], [4.48, 6.82, 1.74], [7.4, 6.45, 1.8], [1.26, 4.12, 11.0], [11.73, 8.22, 9.5], [4.06, 5.17, 7.92], [7.29, 8.87, 1.53], [1.67, 7.54, 1.33], [1.18, 11.72, 11.58], [3.82, 9.7, 2.66], [10.2, 3.67, 11.28], [8.0, 4.29, 3.55], [4.91, 4.6, 2.64]], "N": [[8.45, 2.17, 6.94], [9.58, 9.15, 10.2], [2.87, 10.3, 7.02], [9.7, 4.03, 8.75], [4.71, 8.31, 6.69], [5.97, 3.27, 7.97], [0.22, 4.78, 5.13], [9.34, 7.85, 2.95], [8.94, 6.76, 8.5], [5.82, 1.13, 6.2], [4.66, 8.15, 9.47], [1.94, 0.56, 8.49], [0.16, 9.28, 11.71], [0.75, 10.23, 5.34], [11.59, 11.07, 9.53], [0.39, 9.32, 2.68]], "Si": [[10.23, 5.68, 8.9], [8.32, 11.61, 0.55], [10.46, 6.53, 3.22], [9.68, 8.44, 4.57], [2.3, 11.05, 5.54], [10.12, 10.34, 9.05], [3.25, 6.35, 4.62], [5.52, 2.28, 11.48], [6.52, 1.23, 1.58], [0.78, 8.72, 4.36], [8.21, 6.44, 6.92], [2.96, 11.04, 8.61], [10.1, 2.86, 10.03], [5.17, 8.7, 11.12], [8.48, 11.28, 4.44], [5.4, 9.59, 5.51], [4.98, 2.45, 9.22], [2.92, 8.6, 6.65], [6.43, 10.69, 11.15], [5.49, 4.89, 8.37], [8.71, 0.99, 10.37], [5.76, 7.99, 8.14], [2.13, 1.26, 3.44], [1.88, 4.76, 5.72], [11.47, 2.21, 6.23], [6.35, 11.39, 6.74], [11.08, 10.66, 6.01], [11.23, 3.45, 4.28], [10.67, 10.15, 2.62], [9.62, 3.5, 7.09], [8.4, 8.04, 9.56], [0.85, 10.53, 10.73], [1.27, 8.97, 1.16], [2.02, 2.49, 6.32], [2.85, 8.2, 9.55], [3.31, 10.02, 0.01], [9.27, 4.69, 4.21], [4.96, 4.42, 10.65], [9.09, 0.55, 7.25], [10.25, 9.16, 11.82], [8.54, 9.34, 6.93], [3.89, 5.67, 2.48], [6.81, 7.99, 4.61], [6.76, 2.54, 6.64], [1.53, 5.92, 7.78], [7.06, 10.82, 8.93], [5.28, 6.74, 5.84], [11.79, 8.08, 8.04], [4.74, 0.13, 0.29], [4.6, 1.24, 4.95], [7.69, 7.77, 2.43], [3.55, 9.67, 4.13], [2.79, 2.13, 8.51], [0.18, 0.63, 8.61], [11.06, 5.97, 5.93], [1.29, 3.03, 9.99]]}}, "density": {"method": "It's an input.", "g_per_cm3": 2.03}, "pressure": {"method": "The static pressure at that density, in r²SCAN+rVV10 by our DFT code.", "known_error": "It was within 1.5 GPa of VASP's in 19 films. It depends on the quench, and isn't a prediction of a deposited film's stress.", "gpa": -1.5}, "thermal_conductivity": {"method": "Calculated by the harmonic theory of Allen and Feldman, in r²SCAN+rVV10 without spin, by our plane-wave PAW DFT code. That relaxed the cell's atoms again at its volume, to 0.003 eV/Å, and found its force constants by perturbation theory, at 500 eV and the k-point (¼, ¼, ¼). They were interpolated to 4×4×4 wavevectors, with the long-ranged forces of the Born charges. A mode's diffusivity sums its couplings to the others by the heat flux, and we gave that sum's delta function a Gaussian's standard deviation of 1.5 meV, which is four spacings of the lower half of the modes. The modes have Bose–Einstein statistics, and the structure is frozen at every temperature. Anharmonicity, the long free paths of sound waves, any electrons' heat and a film's interfaces are left out.", "known_error": "It failed its check, and can read far too low. For 17 films of silicon nitride, silicon and carbon at room temperature, it gave a median 0.7 of the measured value, and 0.4 to 1.0 for eight in ten. It told them apart no better than one constant does. Hydrogenated silicon came out at a third of the measured value, and a bulk diamond-like carbon at under a tenth. Three carbon films read 0.8 to 1.5 at room temperature, and 0.4 to 0.9 at 100 K.", "cautions": ["Some of these results are doubtful; see the notes after them."], "at_300_k_w_per_m_k": 0.579, "along_x_y_and_z_at_300_k_w_per_m_k": [0.71, 0.627, 0.401], "by_temperature_w_per_m_k": {"100 K": 0.274, "150 K": 0.393, "200 K": 0.477, "250 K": 0.536, "300 K": 0.579, "400 K": 0.636, "500 K": 0.669, "600 K": 0.689}, "notes_on_the_results": {"cautions": ["In this cell, halving or doubling the Gaussian changes the value at 100 K by 11%."]}}, "dielectric_response": {"method": "Perturbation theory in r²SCAN+rVV10 by our DFT code, on a shifted 2×2×2 mesh, with the ions' part from the harmonic modes at Γ. One soft mode can dominate that part in a cell.", "known_error": "These weren't checked against measurements, and defect levels in a quenched cell's gap can inflate them. In 16 cells the electronic constant was a median 7% above that of a method in VASP, and the static one 11%.", "electronic_dielectric_constant": 5.65, "static_dielectric_constant": 7.84, "mean_born_charges_e": {"C": -2.4, "H": -0.47, "N": -2.7, "Si": 1.77}}, "notes_on_the_results": {"remarks": ["The cells together hold free molecules, which a real film might lose: 1 CH4."]}, "run_times": ["r²SCAN+rVV10 relaxation, perturbation theory with a field and Allen–Feldman sums in our DFT code (121 atoms): 2,006 s on 16 vCPUs (AMD EPYC)."]}